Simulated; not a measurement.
{"formula": "C16H11BrI2Te", "space_group": "P-1", "property": "electric field gradients and quadrupole couplings", "method": {"name": "r²SCAN+rVV10", "program": "dft", "known_error": "In our tests on 74 crystals, 83 quadrupole couplings of various elements lay typically 10% from the measured ones, and within 25% four times in five, though small ones can be far off."}, "notes": ["The gradients are for atoms at rest. Vzz is the tensor's principal value of largest size. A coupling is the size of eQVzz/h, for the isotope's tabulated quadrupole moment Q (Stone, IAEA, INDC(NDS)-0833, 2021). A site's number counts its element's sites in the structure's order.", "Spin–orbit coupling is left out, which can move the gradients at and beside Te and I. In our tests it moved some heavy elements' by next to nothing, and Bi's in Bi₂Se₃ by over half.", "Our tests had no ²H. Where water or a CH₃, NH₃ or NH₄ group turns, a measured coupling is an average, and can be far smaller.", "The remaining notes are on the crystal's structure and ground state.", "In a crystal of molecules, the gap in r²SCAN+rVV10 was typically 35 to 45% narrower than by G₀W₀ in our tests."], "caution": "Some of these results are doubtful; see the notes after them.", "structure": {"cell": {"a": 8.219, "b": 9.623, "c": 11.448, "alpha": 105.81, "beta": 90.12, "gamma": 102.99}, "sites": [["C", "2i", 0.0029, 0.4327, 0.3368], ["C", "2i", 0.0769, 0.3382, 0.3801], ["C", "2i", 0.1006, 0.561, 0.3166], ["C", "2i", 0.1429, 0.8019, 0.957], ["C", "2i", 0.1495, 0.672, 0.9818], ["C", "2i", 0.2362, 0.0709, 0.9967], ["C", "2i", 0.242, 0.9395, 0.0274], ["C", "2i", 0.2494, 0.3721, 0.4037], ["C", "2i", 0.2472, 0.6755, 0.0841], ["C", "2i", 0.2734, 0.593, 0.3389], ["C", "2i", 0.3353, 0.2052, 0.0603], ["C", "2i", 0.3401, 0.8077, 0.1578], ["C", "2i", 0.3485, 0.4997, 0.3833], ["C", "2i", 0.3501, 0.9443, 0.1286], ["C", "2i", 0.4483, 0.2119, 0.1546], ["C", "2i", 0.4548, 0.0857, 0.1862], ["H", "2i", 0.0007, 0.2387, 0.3968], ["H", "2i", 0.041, 0.6358, 0.286], ["H", "2i", 0.0628, 0.8017, 0.8815], ["H", "2i", 0.0774, 0.5664, 0.925], ["H", "2i", 0.1318, 0.5915, 0.6802], ["H", "2i", 0.1531, 0.0628, 0.92], ["H", "2i", 0.2454, 0.5723, 0.1055], ["H", "2i", 0.3067, 0.2979, 0.4371], ["H", "2i", 0.3324, 0.3057, 0.0358], ["H", "2i", 0.4833, 0.5241, 0.3996], ["H", "2i", 0.4674, 0.6831, 0.7993], ["Te", "2i", 0.4336, 0.7983, 0.3301], ["I", "2i", 0.1792, 0.9578, 0.4324], ["I", "2i", 0.3117, 0.3568, 0.7876], ["Br", "2i", 0.3747, 0.8894, 0.6913]], "relaxed_in": "r²SCAN+rVV10", "starting_structure": "a measured one from the Crystallography Open Database"}, "values": {"sites": {"C1": {"Vzz_1e21_V_per_m2": 3.03, "asymmetry": 0.1}, "C2": {"Vzz_1e21_V_per_m2": 3.4, "asymmetry": 0.03}, "C3": {"Vzz_1e21_V_per_m2": 3.06, "asymmetry": 0.21}, "C4": {"Vzz_1e21_V_per_m2": 3.25, "asymmetry": 0.27}, "C5": {"Vzz_1e21_V_per_m2": 2.89, "asymmetry": 0.28}, "C6": {"Vzz_1e21_V_per_m2": 2.95, "asymmetry": 0.32}, "C7": {"Vzz_1e21_V_per_m2": 2.64, "asymmetry": 0.43}, "C8": {"Vzz_1e21_V_per_m2": 3.03, "asymmetry": 0.11}, "C9": {"Vzz_1e21_V_per_m2": 3.02, "asymmetry": 0.09}, "C10": {"Vzz_1e21_V_per_m2": -2.44, "asymmetry": 0.22}, "C11": {"Vzz_1e21_V_per_m2": 3.16, "asymmetry": 0.19}, "C12": {"Vzz_1e21_V_per_m2": -2.24, "asymmetry": 0.37}, "C13": {"Vzz_1e21_V_per_m2": 2.92, "asymmetry": 0.16}, "C14": {"Vzz_1e21_V_per_m2": 1.82, "asymmetry": 0.08}, "C15": {"Vzz_1e21_V_per_m2": 2.92, "asymmetry": 0.19}, "C16": {"Vzz_1e21_V_per_m2": 3.22, "asymmetry": 0.98}, "H1": {"Vzz_1e21_V_per_m2": 2.83, "asymmetry": 0.06, "isotope": "2H", "quadrupole_coupling_size_MHz": 0.196, "highest_NQR_line_MHz": 0.15}, "H2": {"Vzz_1e21_V_per_m2": 2.8, "asymmetry": 0.07, "isotope": "2H", "quadrupole_coupling_size_MHz": 0.193, "highest_NQR_line_MHz": 0.148}, "H3": {"Vzz_1e21_V_per_m2": 2.84, "asymmetry": 0.06, "isotope": "2H", "quadrupole_coupling_size_MHz": 0.196, "highest_NQR_line_MHz": 0.15}, "H4": {"Vzz_1e21_V_per_m2": 2.88, "asymmetry": 0.06, "isotope": "2H", "quadrupole_coupling_size_MHz": 0.199, "highest_NQR_line_MHz": 0.152}, "H5": {"Vzz_1e21_V_per_m2": 2.86, "asymmetry": 0.06, "isotope": "2H", "quadrupole_coupling_size_MHz": 0.198, "highest_NQR_line_MHz": 0.151}, "H6": {"Vzz_1e21_V_per_m2": 2.84, "asymmetry": 0.07, "isotope": "2H", "quadrupole_coupling_size_MHz": 0.196, "highest_NQR_line_MHz": 0.151}, "H7": {"Vzz_1e21_V_per_m2": 2.84, "asymmetry": 0.08, "isotope": "2H", "quadrupole_coupling_size_MHz": 0.196, "highest_NQR_line_MHz": 0.151}, "H8": {"Vzz_1e21_V_per_m2": 2.85, "asymmetry": 0.06, "isotope": "2H", "quadrupole_coupling_size_MHz": 0.197, "highest_NQR_line_MHz": 0.151}, "H9": {"Vzz_1e21_V_per_m2": 2.86, "asymmetry": 0.05, "isotope": "2H", "quadrupole_coupling_size_MHz": 0.198, "highest_NQR_line_MHz": 0.151}, "H10": {"Vzz_1e21_V_per_m2": 2.82, "asymmetry": 0.07, "isotope": "2H", "quadrupole_coupling_size_MHz": 0.195, "highest_NQR_line_MHz": 0.15}, "H11": {"Vzz_1e21_V_per_m2": 2.83, "asymmetry": 0.07, "isotope": "2H", "quadrupole_coupling_size_MHz": 0.195, "highest_NQR_line_MHz": 0.15}, "Te": {"Vzz_1e21_V_per_m2": -42.2, "asymmetry": 0.43}, "I1": {"Vzz_1e21_V_per_m2": 68.8, "asymmetry": 0.04, "isotope": "127I", "quadrupole_coupling_size_MHz": 1145, "highest_NQR_line_MHz": 343}, "I2": {"Vzz_1e21_V_per_m2": 60.5, "asymmetry": 0.05, "isotope": "127I", "quadrupole_coupling_size_MHz": 1007, "highest_NQR_line_MHz": 302}, "Br": {"Vzz_1e21_V_per_m2": 69.5, "asymmetry": 0.04, "Vzz_axis": "towards a neighbouring C", "isotope": "79Br", "quadrupole_coupling_size_MHz": 519, "highest_NQR_line_MHz": 260}}}, "ground_state": {"method": "r²SCAN+rVV10", "program": "dft", "energy_above_hull_meV_per_atom": 197, "magnetic_order": "none"}, "notes_on_the_results": {"notes": ["By Löwdin's projections, Br's p orbital along the axis of Vzz holds 1.22 electrons, and the two across it 1.91 each on average. These counts move charge from anions to cations, so they compare only between sites with like neighbours, and to about 0.03 electron. In our tests such counts followed large changes of a gradient, but not always those of about 10%.", "Where the asymmetry is near 1, Vzz's sign and axis say little."]}, "run_times": {"this_property": ["r²SCAN+rVV10 single point with electric field gradients (62 atoms, 60 k-points): 52 s on 16 vCPUs (Intel Xeon).", "r²SCAN+rVV10 single point (62 atoms, 60 k-points): 74 s on 16 vCPUs (Intel Xeon).", "Together these used 34 vCPU-minutes."]}}